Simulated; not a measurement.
{"step": "SiH2Cl2* → SiHCl2* + H*", "covered_by": "PF3*, 7 in the cell, or 4.4 a nm²", "face": "IrSi(011)", "about": "Part of a network of reactions for the thermal atomic layer deposition of IrSi on itself. The slab was cut from the crystal at rev-vdW-DF2's lattice (a = 5.556, b = 3.295, c = 6.265 Å), and is 7.4 Å thick, with its lowest 50% of atoms held and Si outermost. In rev-vdW-DF2 it had the lowest surface energy, by only 1 to 3%, of 38 endings of 9 low-index faces that aren't polar, each in its smallest cell, at chemical potentials midway between those of the film's equilibria with its two neighbouring solids. In rev-vdW-DF2's tests of this slab with Cl, CO and an adatom, a finer k-mesh than the energies' moved an energy of adsorption by up to 0.03 eV (1.6%), and more held layers by 0.07 eV (4.1%), where the percentages are of those energies' mean size.", "method": "Plane-wave PAW DFT in our DFT code. rev-vdW-DF2 made the structures and vibrations, from starts that learned potentials proposed, and r²SCAN+rVV10, optB88-vdW and RPBE are single points on those structures. optB88-vdW is close kin to rev-vdW-DF2, so their agreement shows little. RPBE has no dispersion, so it binds large fragments too weakly, to the slab and to each other. A star marks what is adsorbed. Energies are electronic, with no zero-point energy unless they say so. PET-MAD ran with D3 dispersion. The slab is Ir48Si48, with its lowest 48 atoms held, in a cell of 1.57 nm² by 25 Å, with a dipole correction. Its k-mesh is 2×2 shifted for structures and 2×2 shifted for energies, which are extrapolated from a Gaussian smearing of 0.2 eV. Each energy had a search for lower electronic states. rev-vdW-DF2's also tested for a magnet, and the other methods have spin only where it found one. In a bond or a structure the slab's atoms are marked (s) and the layer's (l), and z is from the slab's highest atom under the layer alone. Atoms count as bonded within 1.22 times the sum of their covalent radii plus 0.1 Å, and hollows of different stacking aren't told apart. Wavenumbers are with the slab held still, so by the reduced mass the stretch of a bond to one of its atoms is too low, by up to about half where that atom is much the lighter. The layer is held still too, so the stretch of a heavy atom's bond to one of its light atoms can be several times too low. The layer's copies are spectators, and whatever the equation names is added to them. Every structure has that same count, which stay whole on the slab but are arranged anew, and its energy is taken against the layer alone, as its own search arranged it, which needn't be the lowest way. What is added can squeeze the spectators into the rest of a small cell, which can cost more than on a wide face at this coverage. Only a metal atom that is added, bare or in a complex, may bond to spectators, and not if one of its ligands is their like. Any other bond to one counts as another species, and so as another step. Whether such a layer would form, or last at a process's temperature, isn't tested here. Each reactant and product is at its lowest found, in a cell of its own with the whole layer. But SiH2Cl2* was sought by landing the free molecule, so a lower form may lie behind a barrier. A path may pass through such a form, and the values still count from the given one.", "the_layer_alone_in_rev-vdW-DF2": {"copies_by_their_bonds": {"P to 1 Ir": 7}}, "search": "The learned potential PET-MAD began 18 scans and 40 guesses with the bonds half made, tried tops in 112 further arrangements of the spectators, and refined the lowest. DFT tried 2 of its lowest paths, and a lower one may exist. Moves between sites, of the spectators too, are taken to be faster than the step.", "known_errors": ["Against 15 barriers of small molecules on Ru, Rh, Ir and NiAl, derived from measurements (three are those of functionals that match molecular beams, one of them RPBE), the mean absolute error was 0.41 eV (46% of the mean size) in rev-vdW-DF2, 0.50 (55%) in r²SCAN+rVV10, 0.35 (39%) in optB88-vdW and 0.16 (18%) in RPBE. On average rev-vdW-DF2 put the 7 from the gas 0.56 eV (77%) too low, the 5 splittings on the surface 0.29 eV (31%) too low and the 3 recombinations 0.28 eV (22%) too high. In rev-vdW-DF2, 29 differences between them of over 0.2 eV (0.87 on average) were 58% off, and 86% had the right sign. So rev-vdW-DF2 missed our pass mark (0.2 eV and 25%, with differences under 50% off and 85% right in sign). RPBE met it. Trends between faces are barely tested. No measured case had a halogen, a precursor or a large ligand, or was on Mo or a silicide.", "That check is of clean faces. Among spectators only two values were checked, water's binding among O on Ru and CO's barrier to burning among O on Rh (with 0.44 of a layer, against the measured 0.5), and the mean absolute error was 0.18 eV (20% of the mean size) in rev-vdW-DF2, 0.33 (37%) in r²SCAN+rVV10, 0.18 (21%) in optB88-vdW and 0.27 (30%) in RPBE. These are too few for a pass.", "A lower arrangement may exist. A fragment that is no step's reactant has seldom had such a start.", "Of 161 random states and tops on covered faces, a search twice as long from another seed found one lower by over 0.1 eV for 29 (18%), by 1.12 eV at most, and only a higher one for 25. It found one for 1 of the 2 that had none.", "In 14 random cases with no spin in the narrower cells, VASP's r²SCAN+rVV10 gave the saddles' heights over their two ends within 0.008 eV of this program's on average (1.0% of their mean size), and 0.04 eV at worst."], "outcome": "The top is a saddle that was converged on DFT's forces, with a negative curvature along its mode. DFT relaxations from its two sides gave the structures before and after it. Those could stop at 0.05 eV/Å, so either may be a shelf and no true minimum.", "top_above_the_reactants_eV": {"covered": {"rev-vdW-DF2": 0.6, "r²SCAN+rVV10": 0.39, "optB88-vdW": 0.68, "RPBE": 1.57, "range": "1.18 eV, 146% of their mean size (0.29 eV without RPBE)"}, "clean": {"rev-vdW-DF2": 0.04, "r²SCAN+rVV10": 0.01, "optB88-vdW": 0.09, "RPBE": 0.13}}, "top_above_the_free_molecule_eV": {"covered": {"rev-vdW-DF2": 0.29, "r²SCAN+rVV10": 0.02, "optB88-vdW": 0.22, "RPBE": 1.76, "range": "1.74 eV, 304% of their mean size (0.27 eV without RPBE)", "signs": "too near zero to tell"}, "clean": {"rev-vdW-DF2": -0.41, "r²SCAN+rVV10": -0.51, "optB88-vdW": -0.39, "RPBE": 0.37}}, "top_above_the_products_eV": {"covered": {"rev-vdW-DF2": 0.84, "r²SCAN+rVV10": 1.01, "optB88-vdW": 0.63, "RPBE": 0.63, "range": "0.38 eV, 49% of their mean size (0.38 eV without RPBE)"}, "clean": {"rev-vdW-DF2": 1.67, "r²SCAN+rVV10": 1.98, "optB88-vdW": 1.47, "RPBE": 1.48}}, "reaction_energy_eV": {"covered": {"rev-vdW-DF2": -0.24, "r²SCAN+rVV10": -0.62, "optB88-vdW": 0.05, "RPBE": 0.95, "range": "1.57 eV, 338% of their mean size (0.67 eV without RPBE)", "signs": "differ"}, "clean": {"rev-vdW-DF2": -1.63, "r²SCAN+rVV10": -1.97, "optB88-vdW": -1.38, "RPBE": -1.35}}, "rise_of_the_top_from_the_clean_face_eV": {"rev-vdW-DF2": 0.7, "r²SCAN+rVV10": 0.53, "optB88-vdW": 0.61, "RPBE": 1.39, "range": "0.86 eV, 107% of their mean size (0.17 eV without RPBE)", "signs": "agree"}, "rates": {"about": "By transition-state theory, at kT/h over the highest in free energy of the top and the two sides, with no tunnelling, diffusion or count of equivalent paths. Where two fragments meet, a constant is per site, and is to be multiplied by both coverages. The adsorbate's atoms vibrate harmonically on a rigid slab, with imaginary modes and those under 50 cm⁻¹ raised to that, which understates the entropy of what is loosely bound. They leave out the layer's own vibrations and the entropy of its arrangements.", "°C": [200, 300, 400], "forward": {"rev-vdW-DF2_zero_point_change_to_the_top_eV": -0.02, "rev-vdW-DF2_prefactor_over_the_top_at_300_°C_per_s": "1.0e+11", "log10_rate_constant_per_s": {"rev-vdW-DF2": [4.8, 5.9, 6.7], "r²SCAN+rVV10": [7.2, 7.8, 8.3], "optB88-vdW": [4.0, 5.2, 6.1], "RPBE": [-5.5, -2.6, -0.6], "range": [12.7, 10.4, 8.9], "range_without_RPBE": [3.2, 2.6, 2.2]}}, "backward": {"rev-vdW-DF2_zero_point_change_to_the_top_eV": 0.04, "rev-vdW-DF2_prefactor_over_the_top_at_300_°C_per_s": "1.4e+13", "log10_rate_constant_per_s": {"rev-vdW-DF2": [3.8, 5.4, 6.6], "r²SCAN+rVV10": [2.0, 4.0, 5.4], "optB88-vdW": [6.0, 7.2, 8.1], "RPBE": [6.1, 7.3, 8.2], "range": [4.1, 3.3, 2.8], "range_without_RPBE": [4.0, 3.2, 2.7]}}, "from_the_gas": {"about": "Of an ideal gas that is trapped at every collision, and then either leaves or takes this step, on 15 sites a nm². It assumes a free way to where the path begins, which may be a ready hole in the layer, so the real chance may be orders of magnitude lower.", "collisions_per_site_and_s_at_10_Pa": [8000.0, 7300.0, 6700.0], "log10_chance_per_collision_if_the_way_in_is_free": {"rev-vdW-DF2": [-8.2, -7.5, -7.0], "r²SCAN+rVV10": [-5.3, -5.1, -4.9], "optB88-vdW": [-7.4, -6.9, -6.4], "RPBE": [-23.8, -20.4, -18.0], "range": [18.5, 15.3, 13.1], "range_without_RPBE": [2.9, 2.4, 2.1]}}}, "in_rev-vdW-DF2": {"apart": {"SiH2Cl2*": "it lies clear of the slab", "SiHCl2*": "Si to 1 Ir and 1 Si; H to 1 Si; Cl to 1 Si", "H*": "H to 2 Ir"}, "along_the_path": {"before": {"eV_against_the_top_on_the_structures_mesh": -0.61, "parting_Si2–H3_Å": 1.49, "bonded": "it lies clear of the slab"}, "top": {"eV_against_the_top_on_the_structures_mesh": 0.0, "parting_Si2–H3_Å": 1.63, "bonded": "Si to 1 Ir; H to 1 Ir"}, "after": {"eV_against_the_top_on_the_structures_mesh": -0.56, "parting_Si2–H3_Å": 2.39, "bonded": "Si to 1 Ir; H to 2 Ir"}}, "at_the_top": {"bonds_to_the_slab_Å": {"Si2–Ir(s)": [2.9], "H3–Ir(s)": [1.76]}, "own_bonds_Å": {"Cl1–Si2": 2.04, "Si2–H3": 1.63, "Si2–H4": 1.47, "Si2–Cl5": 2.06}, "bader_charge_e": 0.07, "bader_charges_e": {"Cl1": -0.71, "Si2": 2.6, "H3": -0.49, "H4": -0.62, "Cl5": -0.7}, "work_function_eV": {"the_layer_alone": 5.32, "with_it": 5.33}, "wavenumbers_cm-1": "80i 59 82 98 122 175 211 417 497 558 716 785 1137 1530 2264", "to_the_nearest_spectators_Å": ["Cl1–F(l) 2.83", "Cl5–F(l) 2.88", "Cl5–F(l) 2.95"], "structure_Å": "Cl1 0.00 0.00 3.45; Si2 0.90 -1.53 2.45; H3 1.79 -1.26 1.12; H4 -0.04 -2.66 2.36; Cl5 2.49 -2.07 3.65; Ir(s) 0.94 -0.71 -0.33; F(l) -0.93 2.47 2.45; F(l) 1.56 -4.72 3.00; F(l) 4.88 -0.66 2.63"}}, "notes": ["In RPBE the reactant lies above the free molecule at this structure, so barriers and rates from that state mean little there."], "doubts": ["Some of these results are doubtful; see the notes after them."], "notes_on_the_results": {"doubts": ["In rev-vdW-DF2 1 of 5 starts of SiH2Cl2* on the clean face didn't stay as they were. The lowest of those became SiHCl* + Cl* + H*, 1.90 eV below the given state, which may be short-lived.", "In rev-vdW-DF2 4 of 5 starts of SiHCl2* on the clean face didn't stay as they were. The lowest of those became SiHCl* + Cl*, 0.48 eV below the given state, which may be short-lived."]}, "run_times": ["a search for a fragment's layers with the learned potential PET-MAD (144 atoms): 4,819 s on 16 vCPUs (AMD EPYC).", "anneals by molecular dynamics, and relaxations with a learned potential, and not DFT (124 atoms): 102 s on one shared H100.", "relaxations with a learned potential, and not DFT (124 atoms): 2 s on one shared H100.", "rev-vdW-DF2 relaxation of a slab in our DFT code, 5 runs (124 atoms): 164 to 628 s each on 16 vCPUs (AMD EPYC, Intel Xeon).", "rev-vdW-DF2 single point on a slab in our DFT code, with a search for lower electronic states, 3 runs (124 to 129 atoms): 37 to 684 s each on 16 vCPUs (AMD EPYC, Intel Xeon).", "a search for a fragment's poses with the learned potential PET-MAD (101 atoms): 698 s on 16 vCPUs (AMD EPYC).", "a search for a step's saddles with the learned potential PET-MAD, 2 runs (101 to 129 atoms): 1,123 to 2,476 s each on 16 vCPUs (AMD EPYC).", "a search for a fragment's poses among spectators with the learned potential PET-MAD (129 atoms): 997 s on 16 vCPUs (Intel Xeon).", "rev-vdW-DF2 search for a saddle and its ends in our DFT code, with the learned potential PET-MAD choosing the steps (129 atoms): 1,991 s on 16 vCPUs (Intel Xeon).", "r²SCAN+rVV10 single point on a slab in our DFT code, with a search for lower electronic states, 2 runs (124 to 129 atoms): 262 to 377 s each on 16 vCPUs (AMD EPYC, Intel Xeon).", "optB88-vdW single point on a slab in our DFT code, with a search for lower electronic states, 2 runs (124 to 129 atoms): 70 to 165 s each on 16 vCPUs (AMD EPYC, Intel Xeon).", "RPBE single point on a slab in our DFT code, with a search for lower electronic states, 2 runs (124 to 129 atoms): 53 to 56 s each on 16 vCPUs (AMD EPYC, Intel Xeon).", "rev-vdW-DF2 force constants of an adsorbate by finite differences in our DFT code (129 atoms): 1,438 s on 16 vCPUs (Intel Xeon)."]}